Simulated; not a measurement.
{"formula": "La2Ga3Ge4", "space_group": "Cmce", "property": "plasma frequency and Fermi velocity", "method": {"name": "r²SCAN", "program": "The DFT code and BoltzTraP2 26.3.1", "known_error": "In our tests on 28 metals, its plasma frequencies missed the measured ones by 13% in the median and were mostly too high, most of all in the magnets Fe and FeSn, at 1.7 and 2.6 times the measured."}, "notes": ["BoltzTraP2 interpolated the bands from 4584 irreducible k-points. The sums over the Fermi surface are at 300 K, without spin–orbit coupling. The plasma frequency is Drude's, unscreened. All electrons are taken to have one mean free path λ, which isn't calculated. Correlations that make electrons heavier are left out."], "values": {"plasma_frequency_eV": 3.28, "rms_fermi_velocity_1e5_m_per_s": 5.99, "resistivity_times_mean_free_path_1e-16_ohm_m2": 30.8, "lowest_plasma_frequency_eV": 1.26, "highest_plasma_frequency_eV": 4.75, "resistivity_times_mean_free_path_along_best_axis_1e-16_ohm_m2": 17.0, "resistivity_times_mean_free_path_along_worst_axis_1e-16_ohm_m2": 140}, "structure": {"cell": {"a": 6.184, "b": 15.128, "c": 8.17}, "sites": [["La", "8f", 0, 0.1167, 0.4213], ["Ga", "4a", 0, 0, 0], ["Ga", "8e", 0.25, 0.2853, 0.25], ["Ge", "8e", 0.25, 0.4517, 0.25], ["Ge", "8f", 0, 0.1883, 0.0593]], "relaxed_in": "r²SCAN", "starting_structure": "a calculated one from the Alexandria database"}, "ground_state": {"method": "r²SCAN", "program": "dft", "energy_above_hull_meV_per_atom": 86, "magnetic_order": "none"}, "notes_on_the_results": {"notes": ["The plasma frequency is 4.75 eV along a, 2.85 along c and 1.26 along b, with a root mean square of 3.28. On their own k-mesh, these sums have 0.24 states per eV and atom at the Fermi level.", "The resistivity times λ is 17.0 × 10⁻¹⁶ Ω m² along a, 31.8 along c and 140 along b, with a harmonic mean of 30.8."]}, "run_times": {"this_property": ["r²SCAN single point with band energies, 14 runs (18 atoms, 120 k-points): from 18 s (bands at 50 k-points) to 4.0 min (bands at 1,528 k-points) on 16 vCPUs, summing to 22 min.", "BoltzTraP2, band interpolation and Boltzmann transport, 5 runs (18 atoms, 8 bands): from 4 s (50 irreducible k-points) to 25 s (1,717 irreducible k-points) on 4 vCPUs (AMD EPYC), summing to 44 s.", "BoltzTraP2, band interpolation and Boltzmann transport (18 atoms, 8 bands, 4,584 irreducible k-points): 62 s on 32 vCPUs (Intel Xeon).", "Together these used 6.6 vCPU-hours."]}}